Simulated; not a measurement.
{"formula": "HfCuSiAs", "space_group": "P4/nmm", "property": "phonon spectrum", "method": {"name": "harmonic phonons by finite displacements in r²SCAN", "program": "The DFT code for the forces and phonopy 4.13 for the interpolation, with our own scripts for the force constants and sums", "known_error": "In our tests on crystals that r²SCAN makes metals without moments, the entropy at 298 K was typically 2% from the measured one and at worst 13% too low (13 crystals), the highest optical frequency at Γ, without any longitudinal shift, typically 4% and at worst 14% (14), and the zone's boundary wasn't tested."}, "notes": ["The force constants are from frozen waves at 10 distinct wavevectors, on a superlattice that is at least 14 Å across.", "The electrons are smeared by 0.15 eV, which weakens any anomaly that comes from the Fermi surface.", "The sums over the modes are given whether or not the crystal survives to each temperature, and leave out anharmonicity, thermal expansion and the electrons' part.", "The k-points can move a metal's low modes far: in our tests a denser mesh raised one by half in one metal, and made a large imaginary one real in another.", "An instability that the Fermi surface causes between the calculated wavevectors could be missed, as could a weak one to a uniform strain.", "The Debye temperature is that of a Debye spectrum with the same mean frequency, and can lie far from the usual one, which rests on the sound waves.", "The dispersion's lines are in the reciprocal axes of the conventional cell, and run from Γ up to the wave that doubles the primitive cell. A point with * is interpolated, which is least sure for the lowest branches, and can make a real mode imaginary.", "The values leave out spin–orbit coupling."], "values": {"has_imaginary_modes": false, "highest_frequency_cm-1": 350, "optical_frequencies_at_gamma_cm-1": [81, 81, 89, 89, 118, 127, 144, 181, 181, 187, 187, 198, 205, 217, 217, 225, 225, 300, 300, 319, 321], "frequencies_at_zone_boundary_cm-1": {"Z": [42, 42, 55, 55, 69, 82, 100, 100, 118, 157, 174, 174, 195, 197, 197, 207, 212, 212, 226, 226, 300, 300, 322, 322], "M": [87, 87, 94, 94, 121, 121, 128, 128, 132, 132, 142, 142, 214, 214, 228, 228, 230, 230, 235, 235, 308, 308, 350, 350], "A": [87, 87, 98, 98, 112, 112, 125, 125, 137, 137, 144, 144, 214, 214, 228, 228, 231, 231, 233, 233, 309, 309, 349, 349], "X": [92, 92, 118, 118, 125, 125, 132, 132, 135, 135, 151, 151, 199, 199, 201, 201, 235, 235, 289, 289, 319, 319, 336, 336], "R": [93, 93, 113, 113, 126, 126, 133, 133, 134, 134, 154, 154, 199, 199, 201, 201, 235, 235, 288, 288, 319, 319, 335, 335]}, "dispersion_cm-1": {"(ζ, 0, 0)": {"ζ = 0": [0, 0, 0, 81, 81, 89, 89, 118, 127, 144, 181, 181, 187, 187, 198, 205, 217, 217, 225, 225, 300, 300, 319, 321], "ζ = 1/8*": [35, 38, 59, 84, 87, 91, 95, 117, 132, 141, 176, 178, 195, 196, 205, 207, 217, 222, 223, 226, 305, 309, 321, 322], "ζ = 1/4*": [68, 74, 89, 92, 103, 107, 110, 117, 137, 144, 164, 168, 196, 200, 208, 216, 222, 229, 229, 252, 314, 319, 326, 335], "ζ = 3/8*": [87, 95, 101, 104, 119, 120, 125, 128, 138, 147, 152, 154, 197, 198, 205, 207, 231, 233, 259, 292, 310, 323, 330, 342], "ζ = 1/2": [92, 92, 118, 118, 125, 125, 132, 132, 135, 135, 151, 151, 199, 199, 201, 201, 235, 235, 289, 289, 319, 319, 336, 336]}, "(ζ, ζ, 0)": {"ζ = 0": [0, 0, 0, 81, 81, 89, 89, 118, 127, 144, 181, 181, 187, 187, 198, 205, 217, 217, 225, 225, 300, 300, 319, 321], "ζ = 1/8*": [46, 49, 83, 89, 90, 92, 100, 117, 136, 140, 172, 172, 197, 197, 208, 210, 218, 224, 224, 234, 309, 314, 323, 323], "ζ = 1/4": [71, 88, 97, 101, 105, 112, 120, 137, 137, 140, 144, 160, 203, 208, 212, 217, 220, 225, 226, 301, 301, 318, 321, 335], "ζ = 3/8*": [82, 98, 104, 107, 117, 118, 119, 120, 128, 133, 146, 152, 213, 219, 223, 227, 229, 230, 232, 246, 312, 315, 343, 346], "ζ = 1/2": [87, 87, 94, 94, 121, 121, 128, 128, 132, 132, 142, 142, 214, 214, 228, 228, 230, 230, 235, 235, 308, 308, 350, 350]}, "(0, 0, ζ)": {"ζ = 0": [0, 0, 0, 81, 81, 89, 89, 118, 127, 144, 181, 181, 187, 187, 198, 205, 217, 217, 225, 225, 300, 300, 319, 321], "ζ = 1/8*": [13, 13, 19, 77, 77, 92, 92, 118, 121, 147, 179, 179, 189, 189, 197, 206, 217, 217, 225, 225, 300, 300, 319, 321], "ζ = 1/4*": [25, 25, 38, 69, 69, 96, 96, 109, 118, 152, 177, 177, 193, 193, 196, 206, 215, 215, 226, 226, 300, 300, 320, 322], "ζ = 3/8*": [36, 36, 56, 61, 61, 94, 99, 99, 118, 156, 175, 175, 195, 195, 195, 207, 213, 213, 226, 226, 300, 300, 321, 322], "ζ = 1/2": [42, 42, 55, 55, 69, 82, 100, 100, 118, 157, 174, 174, 195, 197, 197, 207, 212, 212, 226, 226, 300, 300, 322, 322]}}, "density_of_states": {"bin_width_cm-1": 20, "percent_of_modes": [0, 0, 1, 3, 9, 13, 13, 8, 3, 3, 13, 13, 2, 1, 1, 7, 7, 3]}, "mean_frequency_cm-1": 187, "mean_frequency_by_element_cm-1": {"Hf": 128, "Cu": 139, "Si": 293, "As": 190}, "debye_temperature_of_the_mean_frequency_K": 360, "widest_gap_cm-1": 0, "zero_point_energy_meV_per_atom": 34.9, "vibrational_free_energy_meV_per_atom": {"50 K": 35, "100 K": 31, "200 K": 15, "298 K": -12, "600 K": -138, "1000 K": -364}, "vibrational_entropy_J_per_K_mol_atoms": {"50 K": 2.5, "100 K": 9.5, "200 K": 22.1, "298 K": 30.9, "600 K": 47.7, "1000 K": 60.2}, "isochoric_heat_capacity_J_per_K_mol_atoms": {"50 K": 6.0, "100 K": 14.4, "200 K": 21.1, "298 K": 23.1, "600 K": 24.5, "1000 K": 24.8}, "isochoric_specific_heat_at_298_K_J_per_g_K": 0.267, "mean_on_site_force_constant_N_per_m": {"Hf": 194, "Cu": 80, "Si": 147, "As": 170}, "rms_displacement_along_one_axis_at_298_K_Å": {"Hf": 0.06, "Cu": 0.092, "Si": 0.068, "As": 0.067}, "rms_displacement_along_one_axis_at_0_K_Å": {"Hf": 0.029, "Cu": 0.046, "Si": 0.047, "As": 0.037}, "rms_displacement_by_axis_at_298_K_Å": {"Hf": {"c": 0.061, "perpendicular to c": 0.06}, "Cu": {"c": 0.096, "perpendicular to c": 0.09}, "Si": {"c": 0.067, "perpendicular to c": 0.069}, "As": {"c": 0.075, "perpendicular to c": 0.063}}}, "structure": {"origin_choice": 2, "cell": {"a": 3.622, "c": 9.675}, "sites": [["Hf", "2c", 0.25, 0.25, 0.2813], ["Cu", "2a", 0.75, 0.25, 0], ["Si", "2b", 0.75, 0.25, 0.5], ["As", "2c", 0.25, 0.25, 0.8211]], "relaxed_in": "r²SCAN", "starting_structure": "a calculated one from the Materials Project"}, "ground_state": {"method": "r²SCAN", "program": "dft", "energy_above_hull_meV_per_atom": 12, "magnetic_order": "none"}, "notes_on_the_results": {"notes": ["The zone's boundary is listed only where a wave doubles the cell. The softest mode there has 71% of its kinetic energy on Hf, 17% on As and 11% on Si, and moves the atoms mostly perpendicular to c.", "The spectrum has no gap wider than 6 cm⁻¹."]}, "run_times": {"this_property": ["r²SCAN single point (8 atoms, 1,024 k-points): 23 s on 4 vCPUs (AMD EPYC).", "r²SCAN single point, 45 runs: from 33 s (8 atoms, 1,024 k-points) to 4.7 min (32 atoms, 256 k-points) on 16 vCPUs, summing to 97 min.", "phonopy, phonon spectrum and thermal properties from given force constants (8 atoms): 2 s on 4 vCPUs (AMD EPYC).", "phonopy, phonon density of states from given force constants (8 atoms): 2 s on 4 vCPUs (AMD EPYC).", "phonopy, phonon dispersion from given force constants (8 atoms): 2 s on 4 vCPUs (AMD EPYC).", "Together these used 26 vCPU-hours."]}}